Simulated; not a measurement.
{"formula": "Mg2Pd2Al", "space_group": "C2/c", "property": "electric field gradients and quadrupole couplings", "method": {"name": "r²SCAN", "program": "our DFT code", "known_error": "In our tests on 74 crystals, 83 quadrupole couplings of various elements lay typically 10% from the measured ones, and within 25% four times in five, though small ones can be far off."}, "notes": ["The gradients are for atoms at rest. Vzz is the tensor's principal value of largest size. A coupling is the size of eQVzz/h, for the isotope's tabulated quadrupole moment Q (Stone, IAEA, INDC(NDS)-0833, 2021).", "The gradient at Pd is what is left of large parts that cancel. In our repeats of gradients over 0.3 × 10²¹ V/m² that passed our other checks, our DFT code's and VASP's sizes differed by over a quarter at 3 of 36 sites of Pd and 12 of 55 of Pt."], "caution": "Some of these results are doubtful; see the notes after them.", "values": {"sites": {"Mg": {"Vzz_1e21_V_per_m2": 1.23, "asymmetry": 0.69, "isotope": "25Mg", "quadrupole_coupling_size_MHz": 5.91, "highest_NQR_line_MHz": 1.64}, "Pd": {"Vzz_1e21_V_per_m2": -12.8, "asymmetry": 0.22, "isotope": "105Pd", "quadrupole_coupling_size_MHz": 204, "highest_NQR_line_MHz": 60.7}, "Al": {"Vzz_1e21_V_per_m2": -3.3, "asymmetry": 0.32, "Vzz_axis": "at 16° to its shortest bond (to Pd)", "isotope": "27Al", "quadrupole_coupling_size_MHz": 11.7, "highest_NQR_line_MHz": 3.44}}}, "structure": {"cell": {"a": 9.655, "b": 5.155, "c": 7.261, "beta": 105.26}, "sites": [["Mg", "8f", 0.1568, 0.1431, 0.152], ["Pd", "8f", 0.1263, 0.3584, 0.5007], ["Al", "4e", 0, 0.6636, 0.25]], "relaxed_in": "r²SCAN", "starting_structure": "a guess, made by putting other elements into another crystal's structure, and relaxing or resizing it with learned potentials"}, "ground_state": {"method": "r²SCAN", "program": "our DFT code", "energy_above_hull_meV_per_atom": 95, "magnetic_order": "none"}, "notes_on_the_results": {"notes": ["By Löwdin's projections, Al's p orbital along the axis of Vzz holds 0.96 electrons, and the two across it 0.91 each on average. These counts move charge from anions to cations, so they compare only between sites with like neighbours, and to about 0.03 electron. In our tests an imbalance of under 0.2 electron followed the gradient poorly.", "At Mg and Pd, a coarser mesh of k-points may change the gradient by up to a quarter, or by 0.04 × 10²¹ V/m² where it is small.", "The remaining notes are on the crystal's structure and ground state.", "Learned potentials relaxed some other structures of this formula and put them higher, and DFT didn't calculate them, so one may still be lower."]}, "run_times": {"this_property": ["Our DFT code, r²SCAN single point with electric field gradients, 2 runs (10 atoms): 21 s (1,183 k-points) and 44 s (2,400 k-points) on 16 vCPUs (Intel Xeon).", "Our DFT code, r²SCAN single point (10 atoms, 480 k-points): 18 s on 16 vCPUs (Intel Xeon).", "Together these used 22 vCPU-minutes."]}}